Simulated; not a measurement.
{"formula": "KNaTeO3·3H2O", "space_group": "P31c", "property": "electronic permittivity and Born charges", "method": {"name": "HSE06 perturbation theory, with the ions held, on the structure from r²SCAN", "program": "dft", "known_error": "In our tests of HSE06 on 19 crystals without moments, the electronic permittivity was typically 2% from the measured one, and at worst 35% too low, but no tested crystal was molecular or hydrogen-bonded."}, "notes": ["The indices and the reflectance, at normal incidence, hold well below the gap and above the vibrations, and the polarisability is by Clausius and Mossotti's relation. A single permittivity is a mean over directions, and the single index and the reflectance follow from the mean electronic permittivity. The principal indices are listed lowest first, and the birefringence is their spread.", "Tensors have x along a and y in the plane of a and b, and a Born tensor is that of the atom at its site's listed position, with a row for each direction of the field. An element's sites are numbered in the structure's order.", "The structure's stability wasn't tested in HSE06.", "The values leave out spin–orbit coupling.", "The remaining notes are on the crystal's structure and ground state.", "The gap in r²SCAN is typically 20 to 30% too narrow, by our tests."], "structure": {"cell": {"a": 6.518, "c": 8.863}, "sites": [["K", "2b", "1/3", "2/3", 0], ["Na", "2b", "1/3", "2/3", 0.4283], ["H", "6c", 0.0232, 0.4319, 0.707], ["H", "6c", 0.0565, 0.6829, 0.6971], ["Te", "2a", 0, 0, 0.4694], ["O", "6c", 0.0049, 0.5491, 0.2648], ["O", "6c", 0.0937, 0.2888, 0.5657]], "relaxed_in": "r²SCAN", "starting_structure": "a measured one from the Crystallography Open Database"}, "values": {"electronic_permittivity": 2.54, "refractive_index": 1.59, "principal_refractive_indices": [1.565, 1.608, 1.608], "birefringence": 0.043, "reflectance_below_the_gap": 0.052, "electronic_polarisability_Å3_per_formula_unit": 13.2, "electronic_permittivity_tensor": [[2.59, 0, 0], [0, 2.59, 0], [0, 0, 2.45]], "born_charges_e": [{"site": "K", "mean": 1.19, "tensor": [[1.2, -0.03, 0], [0.03, 1.2, 0], [0, 0, 1.16]]}, {"site": "Na", "mean": 1.14, "tensor": [[1.18, -0.04, 0], [0.04, 1.18, 0], [0, 0, 1.06]]}, {"site": "H1", "mean": 0.65, "tensor": [[0.61, -0.28, -0.23], [-0.4, 0.76, 0.43], [-0.22, 0.27, 0.57]]}, {"site": "H2", "mean": 0.63, "tensor": [[0.3, -0.25, 0.2], [-0.03, 0.96, -0.46], [0, -0.41, 0.63]]}, {"site": "Te", "mean": 2.45, "tensor": [[2.69, 0.05, 0], [-0.05, 2.69, 0], [0, 0, 1.96]]}, {"site": "O1", "mean": -1.24, "tensor": [[-1.14, 0.35, 0.06], [0.41, -1.42, 0.06], [-0.03, -0.06, -1.15]]}, {"site": "O2", "mean": -1.63, "tensor": [[-1.23, 0.21, 0.09], [0.18, -2.22, -0.98], [-0.03, -0.29, -1.45]]}]}, "ground_state": {"method": "r²SCAN", "program": "dft", "energy_above_hull_meV_per_atom": 0, "magnetic_order": "none"}, "run_times": {"this_property": ["HSE06 single point (30 atoms, 12 k-points): 20 s on 16 vCPUs (Intel Xeon).", "HSE06 DFPT permittivity and Born charges with their ground state (30 atoms, 12 k-points, further k-points of its own for the field's response): 84 s on 16 vCPUs (Intel Xeon).", "Together these used 28 vCPU-minutes."]}}